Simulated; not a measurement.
{"formula": "Cu2SbSe4", "space_group": "P-42m", "property": "Mössbauer parameters", "of": {"nucleus": "121Sb"}, "method": {"name": "r²SCAN", "program": "dft", "known_error": "In our tests its isomer shifts missed 16 measured ones by 0.5 mm/s on average, and its quadrupole couplings missed 83 measured ones of various elements, three of them Sb's, by 10% in the median."}, "notes": ["The parameters are for atoms at rest. Velocities are for the γ ray of 37.13 keV. The coupling is eQVzz, for the ground level's tabulated quadrupole moment Q of −543 mb (Stone, IAEA, INDC(NDS)-0833, 2021).", "The isomer shift is against InSb, from the density at the nucleus by a straight line that is fitted to the measured shifts of 16 sites. In our tests that line put InSb itself at +0.47 mm/s, and not at zero. How well it ranks similar crystals hasn't been tested.", "Spin–orbit coupling is left out, which can move the gradients at and beside Sb. In our tests it moved some heavy elements' by next to nothing, and Bi's in Bi₂Se₃ by over half."], "structure": {"cell": {"a": 5.609, "c": 5.378}, "sites": [["Cu", "2e", 0.5, 0, 0], ["Sb", "1b", 0.5, 0.5, 0.5], ["Se", "4n", 0.2292, 0.2292, 0.2455]], "relaxed_in": "r²SCAN", "starting_structure": "a calculated one from the Alexandria database"}, "values": {"sites": {"Sb": {"isomer_shift_mm_per_s": -0.57, "quadrupole_coupling_mm_per_s": 0.62, "Vzz_1e21_V_per_m2": -1.41, "asymmetry": 0, "Vzz_axis": "along c"}}}, "ground_state": {"method": "r²SCAN", "program": "dft", "energy_above_hull_meV_per_atom": 65, "magnetic_order": "none"}, "notes_on_the_results": {"notes": ["By Löwdin's projections, Sb's valence shell holds 1.55 s and 2.59 p electrons, of which the p orbital along the axis of Vzz holds 0.88 electrons, and the two across it 0.85 each on average. These counts move charge from anions to cations, so they compare only between sites with like neighbours, and to about 0.03 electron. In our tests an imbalance of under 0.2 electron followed the gradient poorly. In a few test crystals an s electron was worth about −19 mm/s of shift, and a p electron +1."]}, "run_times": {"this_property": ["r²SCAN single point with electric field gradients (7 atoms, 2,420 k-points): 43 s on 16 vCPUs (Intel Xeon).", "r²SCAN single point with electric field gradients (7 atoms, 1,024 k-points): 53 s on 4 vCPUs (Intel Xeon).", "r²SCAN single point (7 atoms, 588 k-points): 63 s on 4 vCPUs (Intel Xeon).", "Together these used 19 vCPU-minutes."]}}